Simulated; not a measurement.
{"formula": "Nd2US5", "space_group": "Pnma", "property": "band gap", "method": {"name": "HSE06, without phonons or spin–orbit coupling", "program": "our DFT code", "known_error": "We have no test on such magnets, and in our tests on four magnetic dioxides of actinides HSE06 missed the measured gap by 0.3 eV on average."}, "notes": ["Real 4f levels can lie within the gap, and absorb light below it.", "HSE06 with spin–orbit coupling isn't set up here for magnets.", "Spin–orbit coupling, which is left out, splits a partly filled f shell, and may change this gap markedly.", "The remaining notes are on the crystal's structure and ground state.", "Nd is calculated as trivalent, with its 4f electrons held in the core, so their moment and levels are left out. Its PAW file is pslibrary's, regenerated with an added f projector that was set by agreement with VASP.", "A partly filled 5f shell has several states in r²SCAN, and a calculation can end in one that is up to 0.1 eV per atom above the lowest, with another gap and another ranking of the magnetic orders.", "The ground state's moments on uranium are the spins alone, without the orbital moments that spin–orbit coupling brings. The real moments on uranium, and their order, may be quite different, or they may vanish.", "r²SCAN puts the filled 5f levels of uranium too high and the empty ones too low, so the real gap may be much wider than r²SCAN's.", "The ground state's band edges weren't searched for again with spin–orbit coupling, so its gap with that may be too wide. The ground state's two gaps alone don't show whether spin–orbit coupling has inverted the bands.", "The ground state's values with spin–orbit coupling are our DFT code's without it, plus the changes that VASP finds in r²SCAN, since our DFT code can't add it with our PAW files that hold 4f electrons in the core.", "r²SCAN can choose the wrong magnetic order, or give one to a crystal that really has none."], "caution": "The crystal's structure or ground state is in some doubt; see the notes after the results.", "values": {"band_gap_eV": 1.54, "gap_type": "direct", "valence_top_at": "Γ", "conduction_bottom_at": "Γ", "least_direct_gap_eV": 1.54, "band_gap_with_spin_orbit_eV": null}, "structure": {"cell": {"a": 11.917, "b": 8.148, "c": 7.543}, "sites": [["Nd", "8d", 0.177, 0, 0.0215], ["U", "4c", 0.0102, 0.25, 0.5726], ["S", "4c", 0.0009, 0.25, 0.9561], ["S", "4c", 0.1856, 0.25, 0.3297], ["S", "4c", 0.2861, 0.25, 0.8026], ["S", "8d", 0.0959, 0.5411, 0.661]], "relaxed_in": "r²SCAN", "starting_structure": "a calculated one from the Materials Project"}, "ground_state": {"method": "r²SCAN", "program": "our DFT code", "energy_above_hull_meV_per_atom": 0, "band_gap_eV": 0.25, "band_gap_with_spin_orbit_eV": 0.06, "magnetic_order_without_4f_moments": "ferromagnetic", "kind_of_order_is_decided_in_this_method": false}, "notes_on_the_results": {"notes": ["Both edges belong to the majority spin.", "The remaining notes are on the crystal's structure and ground state.", "The magnetic order is undecided, since the lowest states are too close to rank with confidence.", "The gap depends on the order: in r²SCAN and on the same k-points, another state, with opposed spins and no net moment, has a gap that is 0.10 eV wider."]}, "run_times": {"this_property": ["Our DFT code, HSE06 single point with band energies, 2 runs (32 atoms, 12 k-points, bands at 6 k-points, spin-polarised): 18 to 19 min each on 32 vCPUs (AMD EPYC).", "Our DFT code, PBEsol+U single point, 2 runs (32 atoms, 4 k-points, spin-polarised): 41 to 97 s each on 4 vCPUs (AMD EPYC).", "Our DFT code, PBEsol+U search for the lowest filling of the orbitals (32 atoms, 4 k-points, spin-polarised, light settings): 66 s on 4 vCPUs (AMD EPYC).", "Together these used 20 vCPU-hours."]}}